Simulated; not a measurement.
{"fragment": "cyclo[CH2CHCHCHCHCH]", "formula": "C6H7", "face": "Ir(111)", "about": "Part of a network of reactions for the thermal atomic layer deposition of Ir on itself. The slab was cut from the crystal at rev-vdW-DF2's lattice (a = 3.859 Å), and is 11.1 Å thick, with its lowest 67% of atoms held. In rev-vdW-DF2's tests of this slab with Cl, CO and an adatom, a finer k-mesh than the energies' moved an energy of adsorption by up to 0.02 eV (1.0%), a wider cell (where the site was the same) by 0.05 eV (2.3%), and more held layers by 0.06 eV (2.9%), where the percentages are of those energies' mean size.", "method": "Plane-wave PAW DFT. rev-vdW-DF2 made the structures and vibrations, from starts that learned potentials proposed, and r²SCAN+rVV10, optB88-vdW and RPBE are single points on those structures. optB88-vdW is close kin to rev-vdW-DF2, so their agreement shows little, and RPBE has no dispersion, so it binds large fragments too weakly. A star marks what is adsorbed. Each fragment is alone in its cell on a clean face, where a film that grows is crowded and rough. Energies are electronic, with no zero-point energy unless they say so. The slab is Ir96, with its lowest 64 atoms held, in a cell of 1.03 nm² by 27.5 Å, with a dipole correction. Its k-mesh is 2×2 shifted for structures and 3×3 shifted for energies, which are extrapolated from a Gaussian smearing of 0.2 eV. Each energy had a search for lower electronic states. rev-vdW-DF2's also tested for a magnet, and the other methods have spin only where it found one. Free molecules and solids were relaxed in rev-vdW-DF2 too, in cells and meshes of their own, and each method has one cutoff for them and the slab. Atoms count as bonded within 1.22 times the sum of their covalent radii plus 0.1 Å, and hollows of different stacking aren't told apart. Wavenumbers are with the slab held still, so by the reduced mass the stretch of a bond to one of its atoms is too low, by up to about half where that atom is much the lighter.", "search": "The learned potential PET-MAD relaxed 64 starts, which were made by docking it at random sites. It then tried 32 changes to the lowest. Another learned potential relaxed 96 more starts. DFT relaxed 2 of the proposed structures.", "known_errors": ["Against 9 binding energies of H, O and small molecules on Ru, Rh and Ir, derived from measurements, the mean absolute error was 0.33 eV (29% of the mean size) in rev-vdW-DF2, 0.49 (43%) in r²SCAN+rVV10, 0.33 (29%) in optB88-vdW and 0.29 (25%) in RPBE. In rev-vdW-DF2, all of them were too strong. RPBE's error is mostly that of NH₃ and two alkanes, which it binds too weakly or not at all. In rev-vdW-DF2, 7 differences between them of over 0.2 eV (0.61 on average) were 25% off, and 100% had the right sign. So rev-vdW-DF2 missed our pass mark (0.2 eV and 25%, with differences under 50% off and 85% right in sign). Trends between faces are barely tested. No measured case had a halogen, a precursor or a large ligand, or was on Mo or a compound.", "A random 75 early fragments were searched again, about three times as hard and from another seed. In rev-vdW-DF2 that found a state over 0.1 eV lower (3% of a mean formation energy) in 6 of them, by at most 0.8 eV. The larger ones among them had had about 50 to 65 starts on PET-MAD, where later ones have 112."], "first_starts_that_became_something_else_on_PET-MAD": {"cyclo[CCHCHCH2CHCH]* + H*": 2, "cyclo[CCH2CHCHCHCH]* + H*": 1, "cyclo[CCHCH2CHCHCH]* + H*": 1}, "formation_energy_eV": {"reaction": "6 CH4(g) → cyclo[CH2CHCHCHCHCH]* + 8.5 H2(g)", "rev-vdW-DF2": 4.05, "r²SCAN+rVV10": 4.45, "optB88-vdW": 4.18, "RPBE": 6.48, "range": "2.43 eV, 51% of their mean size (0.40 eV without RPBE)", "signs": "agree"}, "in_rev-vdW-DF2": {"bonded": "C to 1 Ir (×5)", "bonds_to_the_slab_Å": {"C1–Ir(s)": [2.14], "C3–Ir(s)": [2.28], "C5–Ir(s)": [2.17], "C10–Ir(s)": [2.17], "C12–Ir(s)": [2.28]}, "own_bonds_Å": {"C1–C3": 1.47, "C3–C5": 1.43, "C5–C7": 1.51, "C7–C10": 1.51, "C1–C12": 1.47, "C10–C12": 1.43}, "bader_charge_e": -0.04, "bader_charges_e": {"C1": -0.07, "C3": -0.08, "C5": -0.07, "C7": 0.05, "C10": -0.07, "C12": -0.08}, "work_function_eV": {"clean": 5.75, "with_it": 4.5}, "d_band_centre_of_the_bonded_atoms_when_clean_eV": -2.13, "largest_move_of_a_slab_atom_Å": 0.19, "wavenumbers_cm-1": "108 128 138 254 329 360 426 465 530 562 601 801 828 840 853 859 903 908 942 951 1005 1049 1119 1120 1142 1283 1291 1341 1350 1373 1389 1421 2798 2845 3000 3005 3017 3041 3043", "poses_and_their_eV_above_it_on_the_structures_mesh": [["C to 1 Ir (×5)", 0.0], ["C to 1 Ir (×5)", 0.1]], "structure_Å": "C1 0.00 0.00 2.12; H2 0.81 -0.47 2.70; C3 -0.05 1.47 2.17; H4 0.89 1.99 2.40; C5 -1.28 2.19 2.32; H6 -1.20 3.22 2.67; C7 -2.51 1.45 2.78; H8 -2.55 1.47 3.89; H9 -3.43 1.98 2.45; C10 -2.54 0.01 2.32; H11 -3.40 -0.57 2.67; C12 -1.30 -0.69 2.17; H13 -1.28 -1.76 2.40; Ir(s) 0.47 -0.27 0.06; Ir(s) -0.92 2.15 0.18; Ir(s) -2.33 -0.28 0.18"}, "run_times": ["a search for a fragment's poses with the learned potential PET-MAD (109 atoms): 279 s on 16 vCPUs (AMD EPYC).", "relaxations with a learned potential, and not DFT (109 atoms): 19 s on one shared H100.", "rev-vdW-DF2 relaxation of a slab, 3 runs (96 to 109 atoms): 58 to 107 s each on 16 vCPUs (AMD EPYC).", "rev-vdW-DF2 single point on a slab, with a search for lower electronic states, 3 runs (96 to 109 atoms): 30 to 476 s each on 16 vCPUs (AMD EPYC).", "r²SCAN+rVV10 single point on a slab, with a search for lower electronic states, 2 runs (96 to 109 atoms): 206 to 236 s each on 16 vCPUs (AMD EPYC).", "optB88-vdW single point on a slab, with a search for lower electronic states, 2 runs (96 to 109 atoms): 52 to 66 s each on 16 vCPUs (AMD EPYC).", "RPBE single point on a slab, with a search for lower electronic states, 2 runs (96 to 109 atoms): 39 to 62 s each on 16 vCPUs (AMD EPYC).", "rev-vdW-DF2 force constants of an adsorbate by finite differences in the DFT code, 3 runs (109 atoms): 441 to 1,597 s each on 16 vCPUs (AMD EPYC, Intel Xeon)."]}